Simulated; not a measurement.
{"formula": "Mg2Ir3PtGe4", "space_group": "P-4m2", "property": "electric field gradients and quadrupole couplings", "method": {"name": "r²SCAN", "program": "dft", "known_error": "These runs use's own PAW data, which differ from the ground state's."}, "notes": ["The gradients are for atoms at rest. Vzz is the tensor's principal value of largest size. A coupling is the size of eQVzz/h, for the isotope's tabulated quadrupole moment Q (Stone, IAEA, INDC(NDS)-0833, 2021). A site's number counts its element's sites in the structure's order.", "Spin–orbit coupling is left out, which can move the gradients at and beside Pt and Ir. In our tests it moved some heavy elements' by next to nothing, and Bi's in Bi₂Se₃ by over half.", "We haven't compared a gradient at Pt with measurement, so the known error doesn't cover it."], "caution": "Some of these results are doubtful; see the notes after them.", "values": {"sites": {"Mg": {"Vzz_1e21_V_per_m2": 1.05, "asymmetry": 0.01, "isotope": "25Mg", "quadrupole_coupling_size_MHz": 5.07, "highest_NQR_line_MHz": 1.52}, "Pt": {"Vzz_1e21_V_per_m2": 20.6, "asymmetry": 0.0}, "Ir1": {"Vzz_1e21_V_per_m2": 13.4, "asymmetry": 0.0, "Vzz_axis": "along c", "isotope": "191Ir", "quadrupole_coupling_size_MHz": 265, "highest_NQR_line_MHz": 133}, "Ir2": {"Vzz_1e21_V_per_m2": -19.2, "asymmetry": 0.12, "Vzz_axis": "along c (towards a neighbouring Ge)", "isotope": "191Ir", "quadrupole_coupling_size_MHz": 379, "highest_NQR_line_MHz": 190}, "Ge1": {"Vzz_1e21_V_per_m2": -5.87, "asymmetry": 0.0, "isotope": "73Ge", "quadrupole_coupling_size_MHz": 27.8, "highest_NQR_line_MHz": 4.64}, "Ge2": {"Vzz_1e21_V_per_m2": -5.79, "asymmetry": 0.0, "isotope": "73Ge", "quadrupole_coupling_size_MHz": 27.5, "highest_NQR_line_MHz": 4.58}, "Ge3": {"Vzz_1e21_V_per_m2": -10.1, "asymmetry": 0.48, "isotope": "73Ge", "quadrupole_coupling_size_MHz": 47.9, "highest_NQR_line_MHz": 7.83}}}, "structure": {"cell": {"a": 3.977, "c": 10.776}, "sites": [["Mg", "2g", 0, 0.5, 0.2524], ["Pt", "1a", 0, 0, 0], ["Ir", "1b", 0.5, 0.5, 0], ["Ir", "2g", 0, 0.5, 0.6381], ["Ge", "1c", 0.5, 0.5, 0.5], ["Ge", "1d", 0, 0, 0.5], ["Ge", "2g", 0, 0.5, 0.8621]], "relaxed_in": "r²SCAN", "starting_structure": "a guess, made by putting other elements into a known structure and scaling its cell"}, "ground_state": {"method": "r²SCAN", "program": "dft", "energy_above_hull_meV_per_atom": 121, "magnetic_order": "none"}, "notes_on_the_results": {"notes": ["By Löwdin's projections in the DFT code, Ir1's d orbitals hold 8.18 electrons, and dxy + dx²−y² − (dxz + dyz)/2 − dz² is −0.15, with z along the axis of Vzz; Ir2's d orbitals hold 8.26 electrons, and dxy + dx²−y² − (dxz + dyz)/2 − dz² is +0.08, with z along the axis of Vzz. These counts move charge from anions to cations, so they compare only between sites with like neighbours, and to about 0.03 electron. A positive imbalance makes Vzz more positive, but uneven p orbitals, which aren't counted, often outweigh it.", "The gradient at Pt is what is left of large parts that cancel.", "The gradient at Ir1 and Ir2 is less sure than the known error says.", "At Mg, Pt, Ge1, Ge2 and Ge3, a coarser mesh of k-points may change the gradient by up to a quarter, or by 0.04 × 10²¹ V/m² where it is small."]}, "run_times": {"this_property": ["r²SCAN single point with electric field gradients (10 atoms, 2,250 k-points): 74 s on 4 vCPUs (Intel Xeon).", "r²SCAN single point with electric field gradients on a coarser k-mesh as a check (10 atoms, 1,024 k-points): 51 s on 4 vCPUs (Intel Xeon).", "r²SCAN single point (10 atoms, 486 k-points): 40 s on 4 vCPUs (AMD EPYC).", "Together these used 11 vCPU-minutes."]}}